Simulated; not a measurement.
{"formula": "YMn2AlC", "space_group": "Cmcm", "property": "Bader charges", "method": {"name": "r²SCAN, with Bader's analysis of the density", "program": "our DFT code", "known_error": "In our tests on over 100 crystals, our DFT code's and VASP's mean charges of an element differed by 0.01 e in the median, and by about 0.3 e at most, in perchlorates, where our DFT code's match a calculation with all the electrons."}, "notes": ["A Bader charge is not an oxidation state: in a salt it's usually smaller, and in an alloy it also counts how the atoms share the space.", "Our own script averages the atoms' charges, and gives any maximum of the density on a bond between two like atoms of a non-metal or metalloid to those atoms.", "Electrons between the atoms, as in an electride, count as an atom's unless the density has a maximum there.", "The remaining notes are on the crystal's structure and ground state.", "r²SCAN can give a metal moments that are too large, or that the real one lacks, and can choose the wrong order."], "structure": {"cell": {"a": 3.842, "b": 10.968, "c": 7.275}, "sites": [["Y", "4c", 0, 0.456, 0.25], ["Mn", "8f", 0, 0.1642, 0.0617], ["Al", "4c", 0, 0.7364, 0.25], ["C", "4a", 0, 0, 0]], "relaxed_in": "r²SCAN", "starting_structure": "a calculated one from the Alexandria database"}, "values": {"mean_charges_e": {"Y": 1.78, "Mn": -0.36, "Al": 0.55, "C": -1.61}, "mean_basin_volumes_Å3": {"Y": 14.8, "Mn": 16.8, "Al": 12.9, "C": 15.4}}, "ground_state": {"method": "r²SCAN", "program": "our DFT code", "energy_above_hull_meV_per_atom": 75, "magnetic_order": "antiferromagnetic"}, "run_times": {"this_property": ["Our DFT code, r²SCAN single point with Bader charges (20 atoms, 300 k-points, spin-polarised): 33 s on 16 vCPUs (AMD EPYC)."]}}